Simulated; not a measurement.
{"formula": "Ag2PuF6", "space_group": "Immm", "property": "relaxed structure and formation energy", "method": {"name": "r²SCAN", "program": "dft", "known_error": "On compounds of Pa to Cm in our tests, with or without rVV10, it missed over 50 measured formation enthalpies by 0.07 to 0.08 eV per atom and 147 volumes by 2.2% on average."}, "notes": ["A learned potential took the relaxation's first steps, and DFT finished it. No distortion of lower symmetry was looked for, except any that an order of spins or orbitals brings, so the crystal may be unstable against one.", "The values with spin–orbit coupling rest on a further run, with no atom moved and the spins started along c. All the others leave it out. With Pa to Cm we haven't tested the coupling's effect on the formation energy against measurement, and it can differ much between functionals and between programs.", "The hull is built from a list of measured and predicted phases of these elements, in the same method. Most of those were relaxed by a learned potential and then loosely by DFT, which in a few left the potential's cell as it was.", "In our tests the cohesive energies of 22 transition metals missed by 0.4 eV per atom on average, and a compound carries its elements' errors in proportion.", "In our tests the cohesive energies of Th to Cm missed by up to 1 eV per atom.", "The density takes Pu's mass number as 244.", "A label such as F1 counts that element's sites, in the structure's order.", "The formation energy is relative to fcc Ag, distorted δ-Pu (not its usual form, antiferromagnetic in r²SCAN, unlike the real metal) and F₂ molecules.", "A partly filled 5f shell has several states in r²SCAN, and a calculation can end in one that is up to 0.1 eV per atom above the lowest, with another gap and another ranking of the magnetic orders.", "The moments on plutonium are the spins alone, without the orbital moment, which opposes the spin and is usually as large or larger. The real moments on plutonium, and their order, may be quite different, or they may vanish.", "Plutonium has no stable isotope, so this crystal is radioactive.", "Its gap is called direct or indirect in the zone of the magnetic cell, which is twice as large as the crystal's primitive cell and folds its bands. r²SCAN puts the filled 5f levels of plutonium too high and the empty ones too low, so the real gap may be much wider than r²SCAN's, as it was by 1.5 to 2 eV in our tests of three dioxides.", "r²SCAN can choose the wrong magnetic order, or give one to a crystal that really has none."], "caution": "Some of these results are doubtful; see the notes after them.", "values": {"formation_energy_eV_per_atom": -2.699, "energy_above_hull_meV_per_atom": 13, "cohesive_energy_eV_per_atom": 4.28, "band_gap_eV": 1.01, "gap_is_direct": false, "least_direct_gap_eV": 1.02, "density_g_per_cm3": 7.06, "volume_Å3_per_atom": 15.0, "magnetic_order": "antiferromagnetic", "kind_of_order_is_decided_in_this_method": false, "net_moment_μB_per_formula_unit": 0.0, "formation_energy_with_spin_orbit_eV_per_atom": -2.711, "band_gap_with_spin_orbit_eV": 1.11, "dimensions_of_bonding": 3, "is_polar": false, "nearest_neighbours_Å": {"Pu–F": 2.21, "Ag–F": 2.51}, "neighbours": {"Ag": "8 F (6 at 2.51 and 2 at 2.64 Å) [AgF₈ cube]", "Pu": "8 F (4 at 2.21 and 4 at 2.34 Å) [PuF₈ cube]", "F1": "2 Pu at 2.34 Å (116° apart) and 2 Ag at 2.64 Å", "F2": "1 Pu at 2.21 Å and 3 Ag at 2.51 Å"}, "shortest_distances_of_other_pairs_Å": {"Ag–Ag": 3.89, "Ag–Pu": 3.91, "Pu–Pu": 3.97}, "lowest_mixture_of_other_formulas": [{"formula": "PuF4", "space_group": "C2/c", "share_of_atoms": 0.556, "formation_energy_eV_per_atom": -3.897, "structure_is_from": "the Materials Project"}, {"formula": "AgF", "space_group": "P6_3/mmc", "share_of_atoms": 0.444, "formation_energy_eV_per_atom": -1.159, "structure_is_from": "our own calculations"}], "energy_above_that_mixture_meV_per_atom": -19}, "structure": {"cell": {"a": 3.968, "b": 5.655, "c": 12.035}, "sites": [["Ag", "4i", 0, 0, 0.3247], ["Pu", "2a", 0, 0, 0], ["F", "4h", 0, 0.2809, 0.5], ["F", "8l", 0, 0.2334, 0.1469]], "relaxed_in": "r²SCAN", "before_relaxation": {"source": "a guess, made by putting other elements into another crystal's structure, and relaxing or resizing it with learned potentials", "space_group": "Immm", "cell": {"a": 3.943, "b": 5.723, "c": 11.862}, "sites": [["Ag", "4i", 0, 0, 0.326], ["Pu", "2a", 0, 0, 0], ["F", "4h", 0, 0.2837, 0.5], ["F", "8l", 0, 0.2352, 0.1476]]}}, "notes_on_the_results": {"notes": ["Through its 8 F, Ag shares edges with 7 Ag and 5 Pu. Through its 8 F, Pu shares edges with 10 Ag and 2 Pu.", "The crystal lies 13 meV per atom above another structure of this formula, one from our own calculations in space group P-62m. That structure has a formation energy of −2.712 eV per atom and 13.6 Å³ per atom, and is listed with 9 atoms in its primitive cell. On its own mesh of k-points, that structure's gap is 1.2 eV in r²SCAN (a full calculation may find another magnetic order, and a gap that differs by about 1 eV).", "The AgF in the mixture lies 20 meV per atom below a measured form, which is in space group Fm-3m (COD 9008598).", "The relaxed crystal is itself among the listed phases, one built by analogy with a form of K₂UF₆.", "The magnetic order is undecided, since the lowest states are too close to rank with confidence.", "The gap depends on the order: in r²SCAN and on the same k-points, another state, with a net moment of 4.0 μB per formula unit, has a gap that is 0.12 eV narrower.", "In its magnetic order, a distortion strains the crystal by up to 0.3% and shifts atoms by up to 0.03 Å, which is averaged out in the structure that is given. Before that averaging, Pu has 8 F (4 at 2.21, 2 at 2.32 and 2 at 2.35 Å)."]}, "run_times": {"relaxation_and_ground_state": ["The learned potential PET-OMat, first guess at the structure, which DFT may not use (9 atoms): 8 s on 4 vCPUs (Intel Xeon).", "r²SCAN single point, 5 runs (spin-polarised): from 13 s (9 atoms, 96 k-points, light settings) to 33 s (9 atoms, 384 k-points) on 4 vCPUs, summing to 2.0 min.", "r²SCAN single point, 4 runs (18 atoms, 64 k-points, spin-polarised, light settings): 7 to 26 s each on 16 vCPUs, summing to 58 s.", "r²SCAN relaxation, 5 runs (spin-polarised): from 17 s (9 atoms, 320 k-points, 2 steps) to 3.1 min (18 atoms, 135 k-points, 3 steps) on 16 vCPUs, summing to 5.8 min.", "r²SCAN single point with band energies, 2 runs (18 atoms, 135 k-points, spin-polarised): 24 s (bands at 10 k-points) and 51 s (bands at 70 k-points) on 16 vCPUs.", "r²SCAN single point with band energies (18 atoms, 3×3×3 k-mesh, bands at 12 k-points, spin-polarised): 43 s on 4 vCPUs (Intel Xeon).", "r²SCAN+SOC single point with band energies, 2 runs (18 atoms, 3×3×3 k-mesh): 3.5 min (bands at 12 k-points) and 8.9 min (with a search for the band edges over many further k-points) on 16 vCPUs (Intel Xeon).", "Together these used 5.6 vCPU-hours."]}}